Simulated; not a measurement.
{"formula": "Sr2TiGeO6", "space_group": "Fm-3m", "property": "Bader charges", "method": {"name": "r²SCAN, with Bader's analysis of the density", "program": "our DFT code", "known_error": "In our tests on over 100 crystals, our DFT code's and VASP's mean charges of an element differed by 0.01 e in the median, and by about 0.3 e at most, in perchlorates, where our DFT code's match a calculation with all the electrons."}, "notes": ["A Bader charge is not an oxidation state: in a salt it's usually smaller, and in an alloy it also counts how the atoms share the space.", "Our own script averages the atoms' charges, and gives any maximum of the density on a bond between two like atoms of a non-metal or metalloid to those atoms.", "The remaining notes are on the crystal's structure and ground state.", "In a wide-gap oxide of Ti, V, Nb, Ta, Mo or W, the gap in r²SCAN is typically 0 to 15% below the measured edge of absorption, by our tests."], "values": {"mean_charges_e": {"Sr": 1.62, "Ti": 2.33, "Ge": 2.56, "O": -1.36}, "mean_basin_volumes_Å3": {"Sr": 15.0, "Ti": 6.7, "Ge": 5.9, "O": 12.0}}, "structure": {"cell": {"a": 7.705}, "sites": [["Sr", "8c", 0.25, 0.25, 0.25], ["Ti", "4a", 0, 0, 0], ["Ge", "4b", 0.5, 0.5, 0.5], ["O", "24e", 0.2539, 0, 0]], "relaxed_in": "r²SCAN", "starting_structure": "a calculated one from the Alexandria database"}, "ground_state": {"method": "r²SCAN", "program": "our DFT code", "energy_above_hull_meV_per_atom": 9, "magnetic_order": "none"}, "run_times": {"this_property": ["Our DFT code, r²SCAN single point with Bader charges (10 atoms, 7×7×7 k-mesh): 9 s on 4 vCPUs (AMD EPYC)."]}}